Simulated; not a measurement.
{"formula": "SrGa2Te2Se2", "space_group": "Cccm", "property": "orbital make-up of the electronic states", "method": {"name": "r²SCAN+rVV10, with Löwdin's projections of the states", "program": "our DFT code", "known_error": "In our tests on 61 crystals, our DFT code and VASP agreed within 0.05 eV on a centre and 1 point on a share nine times in ten, but another choice of orbitals often changes a share by 10 to 60% of itself, and typically moves a centre by 0.1 eV, or by 0.3 for an early metal's d and 0.7 for a metal's p."}, "notes": ["Our DFT code projects the states on free atoms' orbitals, made orthogonal by Löwdin's method, and our own script averages over energy, so counts and shares are approximate.", "A shell's centre is the mean energy of the middle 80% of its filled states, over all its element's atoms, and its marks are the means around their 10% and 90% points. Its count includes its share of the bonds, so a formally empty shell has one too.", "Energies are from the valence-band top, and states are counted down to −17 eV. A shell may have gaps between its marks, so its centre is a mean and needn't be a level. Weight in a distant band can pull a mark far out, and the centre too.", "The shares of the highest filled and the lowest empty state are means over any states that are degenerate with them. Those within 0.3 eV can differ, since a flatter band nearby can outweigh that state.", "The rest of the states lies in shells that aren't named, such as most elements' outer s, or in no orbital, as between the atoms. Most metals' empty p shells aren't projected on, so their neighbours' counts and shares take in part of that weight.", "The empty d shell of Sr is projected on for the shares, and not for the counts.", "The d shell of Sr is wide enough to take in part of the neighbours' states, so its weight in the filled states can be too high.", "These states are calculated without spin–orbit coupling, which would split Se 4p and Te 5p.", "The remaining notes are on the crystal's structure and ground state.", "The gap in r²SCAN+rVV10 is typically 20 to 30% too narrow, by our tests."], "values": {"filled_shells": {"Ga 4s": {"electrons_per_atom": 1.1, "centre_eV": -6.61, "lower_mark_eV": -12.5, "upper_mark_eV": -3.8}, "Ga 4p": {"electrons_per_atom": 1.8, "centre_eV": null, "lower_mark_eV": null, "upper_mark_eV": -1.3}, "Te 5s": {"electrons_per_atom": 1.7, "centre_eV": -10.42, "lower_mark_eV": -11.3, "upper_mark_eV": -6.2}, "Te 5p": {"electrons_per_atom": 4.5, "centre_eV": -1.84, "lower_mark_eV": -4.7, "upper_mark_eV": -0.6}, "Se 4p": {"electrons_per_atom": 4.7, "centre_eV": -2.16, "lower_mark_eV": -5.0, "upper_mark_eV": -0.7}}, "shares_within_0.3_eV_of_the_valence_band_top_percent": {"Te 5p": 50, "Se 4p": 42, "Ga 4p": 4, "Sr 4d": 2, "Te 5s": 1, "the rest": 2}, "shares_within_0.3_eV_of_the_conduction_band_bottom_percent": {"Ga 4s": 43, "Se 4p": 19, "Sr 4d": 16, "Te 5p": 15, "Ga 4p": 3, "the rest": 4}, "shares_of_the_highest_filled_state_percent": {"Te 5p": 51, "Se 4p": 43, "Ga 4p": 3, "Sr 4d": 1, "Te 5s": 1, "the rest": 1}, "shares_of_the_lowest_empty_state_percent": {"Ga 4s": 45, "Se 4p": 20, "Sr 4d": 17, "Te 5p": 12, "Ga 4p": 2, "the rest": 4}}, "structure": {"cell": {"a": 6.536, "b": 11.247, "c": 11.407}, "sites": [["Sr", "4a", 0, 0, 0.25], ["Ga", "8l", 0.0121, 0.2629, 0], ["Te", "8k", 0.25, 0.25, 0.3258], ["Se", "8l", 0.228, 0.0843, 0]], "relaxed_in": "r²SCAN+rVV10", "starting_structure": "a calculated one, made by putting other elements into a structure from the Materials Project or the Crystallography Open Database and relaxing it with the learned potential PET-OMat"}, "ground_state": {"method": "r²SCAN+rVV10", "program": "our DFT code", "energy_above_hull_meV_per_atom": 21, "magnetic_order": "none"}, "notes_on_the_results": {"notes": ["Part of Ga 4p lies far down, among the s bands, which pull its lower mark down to −12.2 eV, and can pull its centre too, which comes out at −5.07 eV, so neither is given as a value."]}, "run_times": {"this_property": ["Our DFT code, r²SCAN+rVV10 single point with density of states, 2 runs (14 atoms, 75 k-points, 500-point k-mesh for the density of states): 34 to 53 s each on 16 vCPUs (AMD EPYC).", "Of these, the runs added for the analysis of the shells (methods run: r²SCAN+rVV10) used 14 vCPU-minutes.", "Of these, the runs added for the analysis of the band edges (methods run: r²SCAN+rVV10) used 9.1 vCPU-minutes.", "A calculation may also rest on runs that weren't added for it."]}}